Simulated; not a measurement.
{"formula": "CmHO", "space_group": "F-43m", "property": "relaxed structure and formation energy", "method": {"name": "r²SCAN", "program": "dft", "known_error": "On compounds of Pa to Cm in our tests, with or without rVV10, it missed over 50 measured formation enthalpies by 0.07 to 0.08 eV per atom and 147 volumes by 2.2% on average."}, "notes": ["DFT took every step of the relaxation. No distortion of lower symmetry was looked for, except any that an order of spins or orbitals brings, so the crystal may be unstable against one.", "The values with spin–orbit coupling rest on a further run, with no atom moved and the spins started along c. All the others leave it out. With Pa to Cm we haven't tested the coupling's effect on the formation energy against measurement, and it can differ much between functionals and between programs.", "The hull is built from a list of measured and predicted phases of these elements, in the same method. Most of those were relaxed by a learned potential and then loosely by DFT, which in a few left the potential's cell as it was.", "In our tests the cohesive energies of Th to Cm missed by up to 1 eV per atom.", "The density takes Cm's mass number as 247.", "The formation energy leaves out zero-point energy, which matters with so much hydrogen.", "Nearly all the compounds of Cm from which the hull is built are copies of like elements' compounds, so a missing competing phase is likelier than usual.", "Curium has no stable isotope, so this crystal is radioactive.", "Its gap is called direct or indirect in the zone of the magnetic cell, which is 4 times as large as the crystal's primitive cell and folds its bands.", "The gap in r²SCAN is typically 20 to 30% too narrow, by our tests.", "With spin–orbit coupling a gap in r²SCAN is usually too narrow, so it needn't be nearer the real one than the gap without.", "r²SCAN can choose the wrong magnetic order, or give one to a crystal that really has none."], "structure": {"cell": {"a": 5.468}, "sites": [["Cm", "4a", 0, 0, 0], ["O", "4c", 0.25, 0.25, 0.25], ["H", "4d", 0.75, 0.75, 0.75]], "relaxed_in": "r²SCAN", "before_relaxation": {"source": "a guess, made by putting other elements into another crystal's structure, with its cell estimated from like compounds, by learned potentials and a fit to DFT's volumes", "space_group": "F-43m", "cell": {"a": 5.468}, "sites": [["Cm", "4a", 0, 0, 0], ["O", "4c", 0.25, 0.25, 0.25], ["H", "4d", 0.75, 0.75, 0.75]]}}, "values": {"formation_energy_eV_per_atom": -2.265, "energy_above_hull_meV_per_atom": 0, "cohesive_energy_eV_per_atom": 5.25, "band_gap_eV": 2.38, "gap_is_direct": false, "least_direct_gap_eV": 2.89, "density_g_per_cm3": 10.73, "volume_Å3_per_atom": 13.62, "magnetic_order": "antiferromagnetic", "kind_of_order_is_decided_in_this_method": true, "net_moment_μB_per_formula_unit": 0.0, "formation_energy_with_spin_orbit_eV_per_atom": -2.246, "band_gap_with_spin_orbit_eV": 2.14, "dimensions_of_bonding": 3, "is_polar": false, "nearest_neighbours_Å": {"Cm–H": 2.37, "Cm–O": 2.37}, "neighbours": {"Cm": "4 O at 2.37 Å and 4 H at 2.37 Å [CmO₄H₄ cube]", "O": "4 Cm at 2.37 Å", "H": "4 Cm at 2.37 Å"}, "shortest_distances_of_other_pairs_Å": {"Cm–Cm": 3.87}, "lowest_mixture_of_other_formulas": [{"formula": "Cm2O3", "space_group": "Ia-3", "share_of_atoms": 0.556, "formation_energy_eV_per_atom": -3.499, "structure_is_by_analogy": true}, {"formula": "CmH3", "space_group": "P-3c1", "share_of_atoms": 0.444, "formation_energy_eV_per_atom": -0.609, "structure_is_by_analogy": true}], "energy_above_that_mixture_meV_per_atom": -50}, "notes_on_the_results": {"notes": ["Through its 4 O and 4 H, Cm shares edges with 12 Cm.", "The formation energy is relative to antiferromagnetic distorted double hcp Cm, O₂ molecules and H₂ molecules.", "Another structure of this formula, one built by analogy with a form of NdOH, in space group P4/nmm, lies 14 meV per atom above the crystal.", "The relaxed crystal is itself among the listed phases, one built by analogy with a form of SmOH."]}, "run_times": {"relaxation_and_ground_state": ["r²SCAN single point, 11 runs (spin-polarised): from 3 s (3 atoms, 5×5×5 k-mesh, light settings) to 61 s (12 atoms, 256 k-points) on 4 vCPUs (Intel Xeon), summing to 3.2 min.", "r²SCAN relaxation (3 atoms, 6×6×6 k-mesh, spin-polarised, 2 steps): 4 s on 4 vCPUs (Intel Xeon).", "r²SCAN single point with band energies, 2 runs (12 atoms, 256 k-points, spin-polarised): 18 s (bands at 63 k-points) and 18 s (bands at 29 k-points) on 16 vCPUs (Intel Xeon).", "r²SCAN single point with band energies, 2 runs (12 atoms, spin-polarised): 26 s (36 k-points, bands at 13 k-points) and 57 s (256 k-points, bands at 22 k-points) on 4 vCPUs (Intel Xeon).", "r²SCAN+SOC single point with band energies (12 atoms, 36 k-points, bands at 13 k-points): 89 s on 4 vCPUs (Intel Xeon).", "r²SCAN+SOC single point with band energies (12 atoms, 36 k-points, with a search for the band edges over many further k-points): 4.0 min on 16 vCPUs (Intel Xeon).", "Together these used 98 vCPU-minutes."]}}